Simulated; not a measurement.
{"series": "elimination from an adsorbed fragment, as the site's atoms change (reaction: Ga(CH₃)₂* + H* → GaCH₃* + CH₄(g); crystal: Si; face: (001)-2×1; cover of the other sites: H; site: neighbouring atoms of two dimers in one row)", "what_changes": "the site's atoms", "about": "These values are gathered from the members' own records, and the series may have further members that aren't given here. A pair of members is compared in the methods that have both. The methods disagree on it if two put it in opposite orders, each by more than any stated margin, and it's otherwise too close to tell if one is within that margin. Signs are counted likewise. A percentage is null where the mean size is within the margin. Agreement between methods doesn't show that they're right.", "quantities": [{"quantity": "the barrier from the lowest earlier minimum on the surface to the saddle, in eV", "methods_and_checks": ["Plane-wave PAW DFT on slabs in VASP 6.6.1, with no zero-point terms. A learned potential proposed the structures, r²SCAN+rVV10 converged them, and any other method is a single point on those. This sort of step hasn't been checked against measurements. Where 17 of our saddles' energies from the gas were set against experiments, mostly for small molecules on silicon and metals, r²SCAN+rVV10 was off by 0.38 eV on average (70% of their mean size), and too low in 16. On the same structures the error was 0.30 eV (55%) in rev-vdW-DF2, 0.28 eV (51%) in RPBE. These checks, and any counts of repeated searches, are from calculations in our DFT code, another code. On our DFT code's structures for 81 cases, VASP's barriers and energies differed from that code's by a mean 0.016 eV in r²SCAN+rVV10 (1.4% of their mean size), by 0.009 eV or less in HSE06-D3(BJ) and RPBE (under 1%), and by 0.031 eV in rev-vdW-DF2 (3%). In the 38 quickest of 64 cases that were repeated whole, r²SCAN+rVV10's values differed by a median 0.013 eV (1%). But three of those searches ended with another path or site, and had values up to fourfold, or 1.5 eV, apart. RPBE has no dispersion term, so can put a state that dispersion binds, as it does a large adsorbed molecule, far too high. The methods' agreement is therefore also counted without it. A value “on a cluster” is a hybrid's on the slab, corrected to the named method on a cluster that is cut from it, and so isn't independent of that hybrid's."], "members": [{"member": "at neighbouring atoms of two dimers in one row (Ge–Ga(CH₃)₂ and Ge–H)", "r²SCAN+rVV10": 1.58, "HSE06-D3(BJ)": 1.69, "rev-vdW-DF2": 1.51, "RPBE": 1.72, "ωB97M-V on a cluster": 1.98}, {"member": "at neighbouring atoms of two dimers in one row (Si–Ga(CH₃)₂ and Si–H)", "r²SCAN+rVV10": 1.82, "HSE06-D3(BJ)": 1.91, "rev-vdW-DF2": 1.75, "RPBE": 1.96, "ωB97M-V on a cluster": 2.21}], "agreement": {"margin": 0.03, "all methods but RPBE and ωB97M-V on a cluster": {"on_each_member's_sign": {"agree": 2, "disagree": 0}, "on_each_pair's_order": {"agree": 1, "disagree": 0}}, "all methods": {"on_each_member's_sign": {"agree": 2, "disagree": 0}, "on_each_pair's_order": {"agree": 1, "disagree": 0}}, "HSE06-D3(BJ) against r²SCAN+rVV10": {"on_each_member's_sign": {"agree": 2, "disagree": 0}, "on_each_pair's_order": {"agree": 1, "disagree": 0}, "mean_difference": 0.1, "mean_absolute_difference_as_percent_of_the_mean_size": 5.9, "mean_absolute_difference_in_changes_between_members_as_percent_of_their_mean_size": 8.3}, "rev-vdW-DF2 against r²SCAN+rVV10": {"on_each_member's_sign": {"agree": 2, "disagree": 0}, "on_each_pair's_order": {"agree": 1, "disagree": 0}, "mean_difference": -0.07, "mean_absolute_difference_as_percent_of_the_mean_size": 4.1, "mean_absolute_difference_in_changes_between_members_as_percent_of_their_mean_size": 0.0}, "RPBE against r²SCAN+rVV10": {"on_each_member's_sign": {"agree": 2, "disagree": 0}, "on_each_pair's_order": {"agree": 1, "disagree": 0}, "mean_difference": 0.14, "mean_absolute_difference_as_percent_of_the_mean_size": 8.2, "mean_absolute_difference_in_changes_between_members_as_percent_of_their_mean_size": 0.0}, "ωB97M-V on a cluster against r²SCAN+rVV10": {"on_each_member's_sign": {"agree": 2, "disagree": 0}, "on_each_pair's_order": {"agree": 1, "disagree": 0}, "mean_difference": 0.395, "mean_absolute_difference_as_percent_of_the_mean_size": 23.2, "mean_absolute_difference_in_changes_between_members_as_percent_of_their_mean_size": 4.2}}}, {"quantity": "the largest rise on the whole way from the reactants to the products, any desorption included, in eV", "methods_and_checks": ["Plane-wave PAW DFT on slabs in VASP 6.6.1, with no zero-point terms. A learned potential proposed the structures, r²SCAN+rVV10 converged them, and any other method is a single point on those. This sort of step hasn't been checked against measurements. Where 17 of our saddles' energies from the gas were set against experiments, mostly for small molecules on silicon and metals, r²SCAN+rVV10 was off by 0.38 eV on average (70% of their mean size), and too low in 16. On the same structures the error was 0.30 eV (55%) in rev-vdW-DF2, 0.28 eV (51%) in RPBE. These checks, and any counts of repeated searches, are from calculations in our DFT code, another code. On our DFT code's structures for 81 cases, VASP's barriers and energies differed from that code's by a mean 0.016 eV in r²SCAN+rVV10 (1.4% of their mean size), by 0.009 eV or less in HSE06-D3(BJ) and RPBE (under 1%), and by 0.031 eV in rev-vdW-DF2 (3%). In the 38 quickest of 64 cases that were repeated whole, r²SCAN+rVV10's values differed by a median 0.013 eV (1%). But three of those searches ended with another path or site, and had values up to fourfold, or 1.5 eV, apart. RPBE has no dispersion term, so can put a state that dispersion binds, as it does a large adsorbed molecule, far too high. The methods' agreement is therefore also counted without it. A value “on a cluster” is a hybrid's on the slab, corrected to the named method on a cluster that is cut from it, and so isn't independent of that hybrid's."], "members": [{"member": "at neighbouring atoms of two dimers in one row (Ge–Ga(CH₃)₂ and Ge–H)", "r²SCAN+rVV10": 1.58, "HSE06-D3(BJ)": 1.69, "rev-vdW-DF2": 1.51, "RPBE": 1.72, "ωB97M-V on a cluster": 1.98}, {"member": "at neighbouring atoms of two dimers in one row (Si–Ga(CH₃)₂ and Si–H)", "r²SCAN+rVV10": 1.82, "HSE06-D3(BJ)": 1.91, "rev-vdW-DF2": 1.75, "RPBE": 1.96, "ωB97M-V on a cluster": 2.21}], "agreement": {"margin": 0.03, "all methods but RPBE and ωB97M-V on a cluster": {"on_each_member's_sign": {"agree": 2, "disagree": 0}, "on_each_pair's_order": {"agree": 1, "disagree": 0}}, "all methods": {"on_each_member's_sign": {"agree": 2, "disagree": 0}, "on_each_pair's_order": {"agree": 1, "disagree": 0}}, "HSE06-D3(BJ) against r²SCAN+rVV10": {"on_each_member's_sign": {"agree": 2, "disagree": 0}, "on_each_pair's_order": {"agree": 1, "disagree": 0}, "mean_difference": 0.1, "mean_absolute_difference_as_percent_of_the_mean_size": 5.9, "mean_absolute_difference_in_changes_between_members_as_percent_of_their_mean_size": 8.3}, "rev-vdW-DF2 against r²SCAN+rVV10": {"on_each_member's_sign": {"agree": 2, "disagree": 0}, "on_each_pair's_order": {"agree": 1, "disagree": 0}, "mean_difference": -0.07, "mean_absolute_difference_as_percent_of_the_mean_size": 4.1, "mean_absolute_difference_in_changes_between_members_as_percent_of_their_mean_size": 0.0}, "RPBE against r²SCAN+rVV10": {"on_each_member's_sign": {"agree": 2, "disagree": 0}, "on_each_pair's_order": {"agree": 1, "disagree": 0}, "mean_difference": 0.14, "mean_absolute_difference_as_percent_of_the_mean_size": 8.2, "mean_absolute_difference_in_changes_between_members_as_percent_of_their_mean_size": 0.0}, "ωB97M-V on a cluster against r²SCAN+rVV10": {"on_each_member's_sign": {"agree": 2, "disagree": 0}, "on_each_pair's_order": {"agree": 1, "disagree": 0}, "mean_difference": 0.395, "mean_absolute_difference_as_percent_of_the_mean_size": 23.2, "mean_absolute_difference_in_changes_between_members_as_percent_of_their_mean_size": 4.2}}}, {"quantity": "the reaction energy, in eV", "methods_and_checks": ["Plane-wave PAW DFT on slabs in VASP 6.6.1, with no zero-point terms. A learned potential proposed the structures, r²SCAN+rVV10 converged them, and any other method is a single point on those. This sort of step hasn't been checked against measurements. Where 17 of our saddles' energies from the gas were set against experiments, mostly for small molecules on silicon and metals, r²SCAN+rVV10 was off by 0.38 eV on average (70% of their mean size), and too low in 16. On the same structures the error was 0.30 eV (55%) in rev-vdW-DF2, 0.28 eV (51%) in RPBE. These checks, and any counts of repeated searches, are from calculations in our DFT code, another code. On our DFT code's structures for 81 cases, VASP's barriers and energies differed from that code's by a mean 0.016 eV in r²SCAN+rVV10 (1.4% of their mean size), by 0.009 eV or less in HSE06-D3(BJ) and RPBE (under 1%), and by 0.031 eV in rev-vdW-DF2 (3%). In the 38 quickest of 64 cases that were repeated whole, r²SCAN+rVV10's values differed by a median 0.013 eV (1%). But three of those searches ended with another path or site, and had values up to fourfold, or 1.5 eV, apart. RPBE has no dispersion term, so can put a state that dispersion binds, as it does a large adsorbed molecule, far too high. The methods' agreement is therefore also counted without it. A value “on a cluster” is a hybrid's on the slab, corrected to the named method on a cluster that is cut from it, and so isn't independent of that hybrid's."], "members": [{"member": "at neighbouring atoms of two dimers in one row (Ge–Ga(CH₃)₂ and Ge–H)", "r²SCAN+rVV10": 0.13, "HSE06-D3(BJ)": 0.19, "rev-vdW-DF2": 0.02, "RPBE": -0.18, "ωB97M-V on a cluster": 0.33}, {"member": "at neighbouring atoms of two dimers in one row (Si–Ga(CH₃)₂ and Si–H)", "r²SCAN+rVV10": 0.39, "HSE06-D3(BJ)": 0.44, "rev-vdW-DF2": 0.3, "RPBE": 0.1, "ωB97M-V on a cluster": 0.59}], "agreement": {"margin": 0.03, "all methods but RPBE and ωB97M-V on a cluster": {"on_each_member's_sign": {"agree": 1, "disagree": 0, "too_close_to_tell": 1}, "on_each_pair's_order": {"agree": 1, "disagree": 0}}, "all methods": {"on_each_member's_sign": {"agree": 1, "disagree": 1}, "on_each_pair's_order": {"agree": 1, "disagree": 0}}, "HSE06-D3(BJ) against r²SCAN+rVV10": {"on_each_member's_sign": {"agree": 2, "disagree": 0}, "on_each_pair's_order": {"agree": 1, "disagree": 0}, "mean_difference": 0.055, "mean_absolute_difference_as_percent_of_the_mean_size": 21.2, "mean_absolute_difference_in_changes_between_members_as_percent_of_their_mean_size": 3.8}, "rev-vdW-DF2 against r²SCAN+rVV10": {"on_each_member's_sign": {"agree": 1, "disagree": 0, "too_close_to_tell": 1}, "on_each_pair's_order": {"agree": 1, "disagree": 0}, "mean_difference": -0.1, "mean_absolute_difference_as_percent_of_the_mean_size": 38.5, "mean_absolute_difference_in_changes_between_members_as_percent_of_their_mean_size": 7.7}, "RPBE against r²SCAN+rVV10": {"on_each_member's_sign": {"agree": 1, "disagree": 1}, "on_each_pair's_order": {"agree": 1, "disagree": 0}, "mean_difference": -0.3, "mean_absolute_difference_as_percent_of_the_mean_size": 115.4, "mean_absolute_difference_in_changes_between_members_as_percent_of_their_mean_size": 7.7}, "ωB97M-V on a cluster against r²SCAN+rVV10": {"on_each_member's_sign": {"agree": 2, "disagree": 0}, "on_each_pair's_order": {"agree": 1, "disagree": 0}, "mean_difference": 0.2, "mean_absolute_difference_as_percent_of_the_mean_size": 76.9, "mean_absolute_difference_in_changes_between_members_as_percent_of_their_mean_size": 0.0}}}]}